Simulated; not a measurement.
{"property": "adsorption energy", "adsorbate": "MoCl5", "adsorbate_name": "molybdenum pentachloride", "adsorbate_formula": "Cl5Mo", "surface": "α-quartz SiO₂(0001) with 9.7 geminal silanols per nm²", "series": ["Adsorption of compounds of Mo on α-quartz SiO₂(0001) with 9.7 geminal silanols per nm², changing the ligands", "Adsorption of the compounds MCl5 on α-quartz SiO₂(0001) with 9.7 geminal silanols per nm², changing the central atom M", "Adsorption of MoCl5 on hydroxylated SiO₂, changing its form and face"], "definition": "The energy of the slab with one adsorbate, less those of the relaxed clean slab and the free adsorbate, so that a negative one means binding. It has no zero-point, thermal or spin–orbit term.", "method": "Plane-wave PAW DFT, with a dipole correction and Gaussian smearing of 0.01 eV, extrapolated to none. r²SCAN+rVV10 relaxed the slabs at a cutoff of 570 eV with the Γ point. rev-vdW-DF2, RPBE-D3, HSE06-D3 and ωB97M-V are self-consistent single points on those structures, at 510 eV (570 for ωB97M-V). D3 is the dftd3 library's, with zero damping for RPBE and Becke–Johnson damping for HSE06. The free adsorbate is in a box, at Γ. The DFT code's cutoffs are the middle of a smooth edge, and its single points have its search for lower electronic states. Its runs with the adsorbate are spin-polarised, with the total moment held.", "slab": "The slab was cut from the bulk crystal, with five planes of Si. Its lowest layers are held at the bulk's places, and their cut bonds are capped with OH. Its top was annealed with the learned potential PET-MAD-S 1.6, and r²SCAN+rVV10 then chose among several forms. Its cell has 35 Si, 84 O and 28 H, and one adsorbate on one side, which is 0.70 per nm².", "search": "The learned potential PET-MAD with D3 and another learned potential proposed poses from 208 starts and 48 further moves. DFT took a few steps in 10 trials, and went on to relax 4. The search was for the whole molecule, and didn't look for its reactions, whose products may lie much lower. Starts were put in contact, so a barrier may lie between the gas and a structure here.", "known_errors": "Against 14 measured energies of small molecules on hydroxylated silica, r²SCAN+rVV10 failed our check. It missed them by 0.51 eV on average (95% of their mean), mostly binding too strongly, and changes between like cases by 0.30 eV (326%). The other methods' errors in the energies were 83% in rev-vdW-DF2, 78% in RPBE-D3, 101% in HSE06-D3 and 93% in ωB97M-V. All but one of those cases set a powder against the best site of a small patch of glass, which has deep hollows and strained Si. They leave out additions across a Si–O bond, by a rule made after the first results. On quartz, the one crystal, r²SCAN+rVV10's error was 5%. None of those adsorbates had Cl or Mo. In 76 adsorptions of molecules on silicon and, less often, its oxide and nitride, mostly weak ones, the mean differences from our values corrected to CCSD(T) were 8% (0.05 eV) for r²SCAN+rVV10, 10% for rev-vdW-DF2, 12% for ωB97M-V, 15% for RPBE-D3 and 17% for HSE06-D3. In 70 random cases, two searches that were at least as thorough as this one differed by over 0.05 eV in five (by up to 1.2 eV, or about 50%), and in a sixth only one of them found a minimum with the molecule whole. So a lower structure is missed in a few per cent or more. In 25 cases, 1.3 to 2 times the area moved the energy by 0.02 eV on average (1%), and 0.19 at most. In 27 cases on nine crystalline faces, a slab half as thick again moved it by 0.01 eV on average (1%) and 0.08 at most, but on rutile TiO₂(110) the thickness moved it by up to 0.3 eV (12%).", "adsorption_energy_eV": {"r²SCAN+rVV10": -0.88, "rev-vdW-DF2": -0.67, "RPBE-D3": -0.64, "HSE06-D3": -0.87, "ωB97M-V": -0.88}, "agreement": "The 5 functionals agree on the sign. They span 0.24 eV, or 27% of r²SCAN+rVV10's value.", "log10_of_the_desorption_rate_per_s": {"about": "Only an estimate, which takes the binding energy for the barrier. Its prefactor of 1e16 per second is assumed, and could be off by two or three powers of ten. Each 0.1 eV of error in the energy is about another, and r²SCAN+rVV10 mostly binds too strongly, so the true rate is probably higher, and may lie outside the range. A reaction may come first.", "150 °C": {"r²SCAN+rVV10": 6, "range_over_the_functionals": [6, 8]}, "300 °C": {"r²SCAN+rVV10": 8, "range_over_the_functionals": [8, 10]}}, "in_r²SCAN+rVV10": {"geometry": {"about": "A bond here is a distance within 0.4 Å of the sum of two covalent radii, or 0.3 Å with H.", "binding": "Its Mo is bonded to 1 O of the surface. It accepts 1 hydrogen bond.", "bonds_to_the_surface": {"adsorbate Mo (which had bonds to 5 Cl) to surface O (which had bonds to 1 H and 1 Si)": {"ang": [2.29], "bond_index_ICOBI": [0.25]}}, "hydrogen_bonds_ang": [{"surface O–H···Cl": 2.17}], "height_of_its_lowest_Cl_over_the_outermost_O_ang": 1.88, "its_most_changed_bonds_free_and_adsorbed_ang": {"Mo–Cl": [[2.235, 2.299], [2.306, 2.366], [2.235, 2.271], [2.222, 2.227]]}, "largest_move_in_the_slab_but_for_H_ang": {"O": 0.63}, "shortest_distance_to_its_periodic_images_ang": 8.25}, "parts_of_the_energy_eV": {"straining_the_slab": 0.36, "straining_the_adsorbate": 0.45, "joining_the_two_in_those_shapes": -1.69}, "rVV10's_term_within_the_whole_eV": -0.43, "bader_charges_e": {"net_on_the_adsorbate's_atoms": -0.04, "at_its_closest_bonds_before_and_after": {"adsorbate Mo (which had bonds to 5 Cl)": [2.08, 2.17], "surface O (which had bonds to 1 H and 1 Si)": [-1.47, -1.46]}}, "dipole_of_the_free_adsorbate_debye": 0.6, "shift_of_the_vacuum_level_on_adsorption_eV": 0.16, "moments_muB": {"free_adsorbate": 1.0, "clean_slab": 0.0, "slab_with_the_adsorbate": 1.0, "of_which_on_the_adsorbate_by_hirshfeld": 0.98}, "vibrations": {"about": "Harmonic and unscaled. The slab is fixed but for atoms bonded to the adsorbate (unless 6.5 or more times as heavy as their partner), so some modes are partly the slab's. The zero-point change is with all of it fixed. The adsorbed list has only modes with over 12% of their kinetic energy on the adsorbate, so it may lack the Mo–O stretching against the surface, in which mostly the slab's lighter atom moves. Modes against the surface are rough, and those under 100 cm⁻¹ aren't listed.", "free_per_cm": [442, 415, 394, 383, 321, 184, 177, 175, 147, 123], "adsorbed_per_cm": [409, 392, 370, 349, 293, 197, 175, 172, 163, 141, 127, 111], "change_of_zero_point_energy_on_adsorption_eV": 0.02}, "other_relaxed_structures": [{"binding": "No atom of it is within bonding distance of the surface, and it has no ordinary hydrogen bond.", "energy_from_the_same_zero_eV": -0.5}], "structure": {"about": "In Å, from the slab's nearest atom, with z along the outward normal.", "cell_ang": [[12.878, 0.0, 0.0], [-6.439, 11.153, 0.0], [0.0, 0.0, 30.0]], "adsorbate": ["Mo 0.01 -2.64 2.05", "Cl 1.96 -1.65 1.34", "Cl -1.18 -0.62 1.71", "Cl 1.06 -4.69 2.17", "Cl 0.28 -2.23 4.22", "Cl -1.98 -3.73 2.01"], "nearest_atoms_of_the_slab": ["H 0.00 0.00 0.00", "O -0.24 -2.81 -0.23", "H -1.20 -2.76 -0.47", "H 1.23 -5.35 -0.60", "H -3.48 -3.67 -0.59", "H 2.55 0.77 -0.38", "O 0.48 0.42 -0.74", "O -3.05 -2.83 -0.84", "O 1.64 -4.54 -0.97", "O 1.89 -2.21 -1.90", "H 3.48 -4.03 -0.42", "H 4.74 -2.06 -0.49", "Si 0.77 -3.28 -1.47", "O -3.86 -5.42 -0.43", "O 3.50 0.98 -0.41", "O 0.78 -7.06 -0.41", "O 4.43 -3.82 -0.42", "H -2.08 2.39 -0.43", "O 5.15 -1.19 -0.69", "H -0.18 -7.22 -0.40", "O -1.13 2.59 -0.43"]}}, "orbital_levels_from_the_vacuum_eV": {"about": "A thin slab's edges differ from a thick crystal's, and may be those of either face. An empty level within 1.2 eV of the vacuum is left out.", "r²SCAN+rVV10": {"clean_slab_over_the_whole_zone": {"highest_filled": -8.37, "lowest_empty": -1.91}, "free_adsorbate": {"highest_filled": -6.44, "lowest_empty": -5.95}, "with_the_adsorbate_on_the_mesh": {"highest_filled": -6.59, "lowest_empty": -6.04, "shares_of_those_on_the_adsorbate": [0.96, 0.98]}}, "HSE06": {"clean_slab_over_the_whole_zone": {"highest_filled": -9.29, "lowest_empty": -1.64}, "free_adsorbate": {"highest_filled": -7.36, "lowest_empty": -5.7}, "with_the_adsorbate_on_the_mesh": {"highest_filled": -7.49, "lowest_empty": -5.79, "shares_of_those_on_the_adsorbate": [0.96, 0.98]}}}, "runs_below": "They are those on the slab with its adsorbate, and any that ran out of memory. The references' had like inputs, and are left out with their warnings. The first steps were stopped after six on purpose, which the DFT code can call a failure.", "run_times": ["relaxations with a learned potential, and not DFT (153 atoms): 40 s on one shared H100.", "search for poses with the learned potential PET-MAD-S 1.6.0 and D3 (153 atoms): 1,746 s on 16 vCPUs (AMD EPYC).", "r²SCAN+rVV10 first steps from several poses in the DFT code, 3 runs (153 atoms): 489 to 1,220 s each on 8 vCPUs (AMD EPYC).", "r²SCAN+rVV10 relaxation, 4 runs (153 atoms): 95 to 491 s each on 8 vCPUs (AMD EPYC).", "r²SCAN+rVV10 forces at displaced structures, for vibrations, in the DFT code (153 atoms): 2,674 s on 8 vCPUs (AMD EPYC).", "r²SCAN+rVV10 single point, 2 runs (153 atoms): 319 to 626 s each on 8 vCPUs (AMD EPYC).", "rev-vdW-DF2 and RPBE single points (153 atoms): 411 s on 8 vCPUs (AMD EPYC).", "HSE06 single point (153 atoms): 52 s on one H100.", "ωB97M-V single point (153 atoms): 143 s on one H200."]}